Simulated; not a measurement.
{"formula": "Zn2Ga3Al", "space_group": "P2_1/m", "property": "plasma frequency and Fermi velocity", "method": {"name": "r²SCAN", "program": "The DFT code and BoltzTraP2 26.3.1", "known_error": "In our tests on 28 metals, its plasma frequencies missed the measured ones by 13% in the median and were mostly too high, most of all in the magnets Fe and FeSn, at 1.7 and 2.6 times the measured."}, "notes": ["BoltzTraP2 interpolated the bands from 15840 irreducible k-points. The sums over the Fermi surface are at 300 K, without spin–orbit coupling. The plasma frequency is Drude's, unscreened. All electrons are taken to have one mean free path λ, which isn't calculated. Correlations that make electrons heavier are left out."], "caution": "The crystal's structure or ground state is in some doubt; see the notes after the results.", "structure": {"cell": {"a": 4.854, "b": 4.305, "c": 10.382, "beta": 93.28}, "sites": [["Zn", "2e", 0.0558, 0.25, 0.0724], ["Zn", "2e", 0.5814, 0.25, 0.4359], ["Ga", "2e", 0.0699, 0.25, 0.5676], ["Ga", "2e", 0.1199, 0.25, 0.823], ["Ga", "2e", 0.5422, 0.25, 0.1681], ["Al", "2e", 0.5993, 0.25, 0.702]], "relaxed_in": "r²SCAN", "starting_structure": "a calculated one from the Alexandria database"}, "values": {"plasma_frequency_eV": 5.24, "rms_fermi_velocity_1e5_m_per_s": 9.16, "resistivity_times_mean_free_path_1e-16_ohm_m2": 17.7, "lowest_plasma_frequency_eV": 3.53, "highest_plasma_frequency_eV": 6.02, "resistivity_times_mean_free_path_along_best_axis_1e-16_ohm_m2": 13.3, "resistivity_times_mean_free_path_along_worst_axis_1e-16_ohm_m2": 33.3}, "ground_state": {"method": "r²SCAN", "program": "dft", "energy_above_hull_meV_per_atom": 70, "magnetic_order": "none"}, "notes_on_the_results": {"notes": ["The plasma frequency is 6.02 eV along b, 5.81 normal to the bc plane and 3.53 along c, with a root mean square of 5.24. On their own k-mesh, these sums have 0.23 states per eV and atom at the Fermi level.", "The resistivity times λ is 13.3 × 10⁻¹⁶ Ω m² along b, 15.6 at 2° from the normal to the bc plane and 33.3 at 2° from c, with a harmonic mean of 17.7.", "The remaining notes are on the crystal's structure and ground state.", "The crystal's relaxation moved far from the starting structure."]}, "run_times": {"this_property": ["r²SCAN single point with band energies, 20 runs (12 atoms, 210 k-points): from 13 s (bands at 105 k-points) to 1.9 min (bands at 1,834 k-points) on 16 vCPUs (Intel Xeon), summing to 16 min.", "BoltzTraP2, band interpolation and Boltzmann transport, 4 runs (12 atoms): from 7 s (7 bands, 105 irreducible k-points) to 31 s (8 bands, 1,991 irreducible k-points) on 4 vCPUs (AMD EPYC), summing to 67 s.", "BoltzTraP2, band interpolation and Boltzmann transport, 2 runs (12 atoms, 8 bands): 1.7 min (5,504 irreducible k-points) and 14 min (15,840 irreducible k-points) on 32 vCPUs.", "Together these used 13 vCPU-hours."]}}